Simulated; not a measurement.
{"formula": "Sm3Au3Bi4", "space_group": "I-43d", "property": "point defect", "of": {"defect": "Bi vacancy"}, "method": {"name": "DD-RSH-CAM supercell at one k-point, with the atoms held where r²SCAN+rVV10 left them after a search in PBEsol, and corrected for its size", "program": "VASP 6.6.1, with our DFT code for the band gap and the permittivities, and pydefect 0.10.1 for the correction", "known_error": "Seven anion vacancies' levels were 0.2 eV from measured ones on average."}, "notes": ["Charges from +3 to −3 were calculated, in a supercell of 60 atoms whose images lie 10.1 Å apart. There, at one mean-value k-point, away from Γ, VASP relaxed 16 defect structures with PBEsol, and then, with r²SCAN+rVV10, the best at each charge that the defect held. A relaxation stops, often at its first step in the second functional, once it is predicted to gain under 4 meV more in the first or 8 meV in the second, and that gain is counted. One that runs out of steps may have up to 50 meV left. The size correction (after Kumagai and Oba) uses a static permittivity of 36.", "The remaining notes are on the crystal's structure and ground state.", "Sm is calculated as trivalent, with its 4f electrons held in the core, so their moment and levels are left out. Its PAW file is pslibrary's, regenerated with an added f projector that was set by agreement with VASP.", "Sm's empty 4f level may really lie below the conduction band, and narrow the gap.", "Without spin–orbit coupling, the gap in r²SCAN+rVV10 of a compound of Pb, Bi or Po can be far wider than the real one, as it is in PbTe and Bi₂Te₃."], "caution": "Some of these results are doubtful; see the notes after them.", "values": {"host_band_gap_eV": 0.6}, "structure": {"cell": {"a": 10.136}, "sites": [["Sm", "12a", 0.375, 0, 0.25], ["Au", "12b", 0.875, 0, 0.25], ["Bi", "16c", 0.0896, 0.0896, 0.0896]], "relaxed_in": "r²SCAN+rVV10", "starting_structure": "a calculated one from the Materials Project"}, "ground_state": {"method": "r²SCAN+rVV10", "program": "our DFT code", "energy_above_hull_meV_per_atom": 0, "magnetic_order_without_4f_moments": "none"}, "notes_on_the_results": {"notes": ["VASP then ran DD-RSH-CAM on six of the defect's structures and on the perfect cell, with the atoms held. Those are the states that were stable in r²SCAN or might become so, and the hybrid hasn't tested any other charge. The valence-band top is the perfect cell's highest level, moved by r²SCAN's step from its k-point to the true top, and the gap of 0.6 eV is DD-RSH-CAM's by our DFT code. Spin–orbit coupling is left out, and may narrow that gap by up to about 1 eV. The 4f electrons of Sm are held in the core, so any band edge, level or trapping that they would bring is left out. DD-RSH-CAM's share of exact exchange falls from 100% at short range to 3% at long range, which is the inverse of the crystal's electronic permittivity, and is half way between at 0.4 Å. Where a band edge is made of d levels whose shell isn't full, DD-RSH-CAM's gap can be far too wide: by 1 to 3 eV in the monoxides from MnO to NiO (Liu et al., 2020, J. Phys.: Condens. Matter 32, 015502). In our tests it is 0.7 eV too wide in TiO₂, whose shell is empty, and in LiCoO₂, whose cobalt has no moment, it is 6.5 eV where HSE06 gives 4.2.", "As the Fermi level rises through the gap, the defect's charge seems to go from +3 to +1, then 0, then −1. (+3/+1) isn't settled: at a charge of +2, not every starting structure settled in the search for a distortion that traps its electron. Whatever that state's energy, the charges +3 and +1 cross 0.04 eV above the valence-band top and 0.55 eV below the conduction-band bottom. The charge of +1 may not be stable at all, since the state at a charge of +2 may lie lower. (+1/0) isn't settled, and came out 0.45 eV above the valence-band top and 0.15 eV below the conduction-band bottom. (0/−1) isn't settled, and came out 0.51 eV above the valence-band top and 0.09 eV below the conduction-band bottom.", "Counting from the valence-band top, the study from r²SCAN+rVV10's energies, in HSE06's gap of 0.8 eV, has (+1/0) at 0.49 eV; (0/−1) at 0.57 eV. That puts (+1/0) 0.28 eV and (0/−1) 0.20 eV below HSE06's conduction-band bottom.", "At a charge of +3, its 3 nearest Au (at first 2.86 Å away) move by under 0.05 Å on average, and its 3 nearest Sm (at first 3.44 Å away) move about 0.1 Å outwards. At a charge of +1, its 3 nearest Au (at first 2.86 Å away) move about 0.1 Å inwards, and its 3 nearest Sm (at first 3.44 Å away) move about 0.05 Å outwards. At a charge of 0, with one unpaired electron and 39% of the atoms' spin on four Sm, one Au and one Bi, its 3 nearest Au (at first 2.86 Å away) move about 0.1 Å inwards, and its 3 nearest Sm (at first 3.44 Å away) move about 0.05 Å outwards. At a charge of −1, its 3 nearest Au (at first 2.86 Å away) move about 0.15 Å inwards, and its 3 nearest Sm (at first 3.44 Å away) move by under 0.05 Å on average.", "At a charge of +3 a carrier has a wide orbital, which in so small a cell gains up to 0.06 eV too much by exchange with itself, so it may be bound that much less.", "Not every starting structure settled in the search for a distortion that traps an electron at a charge of +3, so a lower state at a charge of +2 may have been missed.", "The remaining notes are on the crystal's structure and ground state.", "A further run in VASP shows that spin–orbit coupling may open, close or invert a gap in the ground state."]}, "run_times": {"this_property": ["Our DFT code, r²SCAN DFPT permittivity and Born charges with their ground state (20 atoms, 5×5×5 k-mesh, 10×10×10 k-mesh for the field's response in a reduced basis): 9.5 min on 16 vCPUs (AMD EPYC).", "Our DFT code, RPA@r²SCAN dielectric matrix at one q-point with its ground state (20 atoms, 1 k-point, 2,172 empty bands, 100 eV screening cutoff): 56 s on 16 vCPUs (Intel Xeon).", "Our DFT code, DD-RSH-CAM single point (20 atoms, 3×3×3 k-mesh): 2.4 min on 16 vCPUs (Intel Xeon).", "Our DFT code, DD-RSH-CAM's screened stand-in single point with band energies (20 atoms, 3×3×3 k-mesh, bands at 1 k-point): 3.1 min on 16 vCPUs (Intel Xeon).", "Our DFT code, r²SCAN single point, 2 runs (20 atoms): 16 s (3×3×3 k-mesh) and 39 s (5×5×5 k-mesh) on 4 vCPUs (Intel Xeon).", "Our DFT code, r²SCAN single point with band energies, 2 runs (20 atoms, 4×4×4 k-mesh): 16 s (bands at 20 k-points) and 30 s (bands at 19 k-points) on 16 vCPUs (Intel Xeon).", "Our DFT code, r²SCAN single point with band energies (20 atoms, 32 k-points, bands at 4 k-points): 34 s on 4 vCPUs (Intel Xeon).", "Our DFT code, HSE06 single point with band energies (20 atoms, 3×3×3 k-mesh, bands at 1 k-point): 1.7 min on 16 vCPUs (AMD EPYC).", "Our DFT code, r²SCAN DFPT Γ-point phonons, permittivity and Born charges with their ground state (20 atoms, 5×5×5 k-mesh, 10×10×10 k-mesh for the field's response in a reduced basis): 19 min on 32 vCPUs (Intel Xeon).", "pydefect, finite-size charge corrections, 26 runs: 2 to 3 s each on 4 vCPUs, summing to 56 s.", "Its runs, timed or not, include those on the perfect crystal, and the semilocal search for the defect's structures."]}}